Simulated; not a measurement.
{"formula": "CaFeTeO6", "space_group": "P-31c", "property": "phonon spectrum", "method": {"name": "harmonic phonons by finite displacements in r²SCAN+U", "program": "The DFT code for the forces and phonopy 4.13 for the interpolation, with our own scripts for the force constants and sums", "known_error": "In our tests of r²SCAN on magnetic insulators, mostly with a U, the highest optical frequency at Γ, without any longitudinal shift, was typically 1% from the measured one and at worst 35% (17 crystals), and the entropy, which lacks the spins' part, up to 22% too low (4)."}, "notes": ["The force constants are from frozen waves at 6 distinct wavevectors, on a superlattice that is at least 10 Å across.", "Its magnetic state has less symmetry than its space group, as has any distortion that comes with it, which can split modes, and where it makes two kinds of one named point, the softer is listed.", "The LO–TO splitting is from Born charges and ε∞ found by perturbation theory with PBEsol+U, on the crystal as relaxed in PBEsol+U, with a U of 3.5 eV on Fe, so the longitudinal modes and the highest frequency are less sure than the rest.", "The optical frequencies at Γ are without the shift of the longitudinal modes.", "The sums over the modes are given whether or not the crystal survives to each temperature, and leave out anharmonicity, thermal expansion and the spins' part.", "An instability between the calculated wavevectors could be missed, as could a weak one to a uniform strain.", "The Debye temperature is that of a Debye spectrum with the same mean frequency, and can lie far from the usual one, which rests on the sound waves.", "The dispersion's lines are in the reciprocal axes of the conventional cell, and run from Γ up to the wave that doubles the primitive cell. A point with * is interpolated, which is least sure for the lowest branches, and can make a real mode imaginary. At ζ = 0 the longitudinal modes have their shift for that direction. The moments make some equivalent directions unlike. Each line is only one of those, and its indices don't say which.", "The values leave out spin–orbit coupling.", "The remaining notes are on the crystal's structure and ground state.", "In our tests on oxides, the gap in r²SCAN with a U missed measured ones by 0.5 eV on average, and was about as often too wide as too narrow.", "r²SCAN+U can choose the wrong magnetic order, or give one to a crystal that really has none."], "caution": "Some of these results are doubtful; see the notes after them.", "structure": {"cell": {"a": 5.108, "c": 10.097}, "sites": [["Ca", "2b", 0, 0, 0], ["Fe", "2c", "1/3", "2/3", 0.25], ["Te", "2d", "2/3", "1/3", 0.25], ["O", "12i", -0.0032, 0.3707, 0.1438]], "relaxed_in": "r²SCAN+U (U = 2.5 eV on Fe)", "starting_structure": "a calculated one from the Alexandria database"}, "values": {"has_imaginary_modes": false, "highest_frequency_cm-1": 735, "optical_frequencies_at_gamma_cm-1": [70, 75, 112, 161, 164, 167, 171, 176, 180, 190, 210, 211, 221, 239, 242, 259, 269, 271, 282, 304, 314, 315, 329, 339, 340, 357, 362, 410, 412, 413, 422, 426, 439, 514, 517, 553, 554, 566, 576, 578, 582, 592, 595, 621, 663, 671, 672, 701, 723, 724, 725], "highest_longitudinal_frequency_at_gamma_cm-1": 735, "frequencies_at_zone_boundary_cm-1": {"M": [45, 75, 88, 103, 123, 143, 145, 162, 165, 181, 184, 196, 201, 204, 228, 231, 240, 247, 249, 264, 270, 287, 289, 299, 302, 308, 335, 338, 348, 359, 382, 382, 433, 436, 481, 484, 541, 543, 565, 565, 577, 585, 586, 590, 611, 617, 620, 623, 667, 675, 708, 715, 724, 735], "A": [47, 47, 51, 51, 78, 78, 165, 165, 172, 172, 183, 183, 200, 200, 230, 230, 240, 240, 251, 251, 297, 297, 311, 311, 322, 322, 341, 341, 359, 359, 411, 411, 419, 419, 436, 436, 516, 516, 554, 554, 577, 577, 581, 581, 593, 593, 663, 663, 672, 672, 721, 721, 725, 725], "L": [76, 76, 84, 84, 130, 130, 161, 161, 171, 171, 186, 186, 205, 205, 230, 230, 240, 240, 259, 259, 276, 276, 298, 298, 304, 304, 336, 336, 355, 355, 382, 382, 434, 434, 485, 485, 542, 542, 566, 566, 579, 579, 584, 584, 617, 617, 622, 622, 671, 671, 711, 711, 730, 730]}, "dispersion_cm-1": {"(ζ, 0, 0)": {"ζ = 0": [0, 0, 0, 70, 75, 112, 161, 164, 167, 171, 176, 180, 202, 210, 211, 225, 239, 241, 259, 270, 271, 282, 313, 315, 329, 330, 339, 340, 361, 362, 410, 413, 420, 422, 426, 439, 517, 553, 554, 564, 566, 578, 582, 590, 595, 621, 635, 663, 672, 677, 701, 723, 725, 735], "ζ = 1/4*": [45, 58, 70, 91, 108, 130, 150, 156, 165, 166, 170, 180, 184, 204, 219, 226, 236, 245, 256, 271, 290, 291, 295, 310, 325, 330, 331, 337, 342, 354, 405, 406, 424, 432, 457, 463, 543, 547, 552, 571, 574, 578, 584, 588, 598, 620, 630, 639, 670, 675, 705, 719, 724, 735], "ζ = 1/2": [45, 75, 88, 103, 123, 143, 145, 162, 165, 181, 184, 196, 201, 204, 228, 231, 240, 247, 249, 264, 270, 287, 289, 299, 302, 308, 335, 338, 348, 359, 382, 382, 433, 436, 481, 484, 541, 543, 565, 565, 577, 585, 586, 590, 611, 617, 620, 623, 667, 675, 708, 715, 724, 735]}, "(ζ, ζ, 0)": {"ζ = 0": [0, 0, 0, 70, 75, 112, 161, 164, 167, 171, 176, 181, 198, 211, 211, 223, 239, 255, 259, 270, 271, 282, 313, 315, 325, 329, 340, 343, 360, 362, 410, 413, 418, 422, 438, 439, 517, 552, 553, 560, 570, 578, 582, 590, 595, 621, 629, 663, 672, 675, 704, 723, 725, 733], "ζ = 1/3*": [94, 95, 113, 125, 131, 132, 141, 152, 154, 164, 192, 197, 201, 208, 217, 221, 227, 241, 257, 258, 275, 279, 297, 308, 320, 323, 331, 335, 358, 367, 409, 416, 436, 442, 481, 482, 531, 532, 564, 566, 579, 580, 589, 596, 606, 611, 617, 625, 670, 672, 712, 718, 723, 732], "ζ = 1/2": [73, 81, 88, 108, 119, 141, 154, 162, 169, 176, 189, 194, 198, 224, 225, 231, 235, 242, 262, 272, 278, 279, 280, 292, 294, 300, 359, 368, 368, 375, 412, 419, 436, 447, 459, 473, 539, 541, 557, 565, 572, 573, 591, 592, 606, 620, 620, 630, 668, 673, 711, 721, 723, 729]}, "(0, 0, ζ)": {"ζ = 0": [0, 0, 0, 70, 75, 112, 163, 164, 167, 171, 176, 190, 194, 211, 221, 226, 239, 242, 259, 269, 271, 304, 309, 314, 315, 329, 340, 342, 357, 362, 410, 412, 415, 422, 434, 439, 514, 517, 553, 555, 576, 578, 582, 583, 592, 595, 662, 663, 671, 672, 714, 723, 724, 725], "ζ = 1/4*": [25, 26, 41, 64, 68, 103, 164, 164, 168, 175, 175, 188, 196, 207, 225, 230, 236, 246, 254, 257, 285, 306, 307, 314, 316, 327, 341, 342, 358, 361, 411, 412, 416, 421, 434, 438, 515, 516, 553, 555, 576, 578, 581, 582, 593, 594, 662, 663, 671, 672, 717, 723, 724, 726], "ζ = 1/2": [47, 47, 51, 51, 78, 78, 165, 165, 172, 172, 183, 183, 200, 200, 230, 230, 240, 240, 251, 251, 297, 297, 311, 311, 322, 322, 341, 341, 359, 359, 411, 411, 419, 419, 436, 436, 516, 516, 554, 554, 577, 577, 581, 581, 593, 593, 663, 663, 672, 672, 721, 721, 725, 725]}}, "density_of_states": {"bin_width_cm-1": 40, "percent_of_modes": [0, 3, 5, 6, 9, 8, 7, 8, 7, 3, 6, 4, 1, 4, 11, 6, 4, 3, 4]}, "mean_frequency_cm-1": 380, "mean_frequency_by_element_cm-1": {"Ca": 194, "Fe": 301, "Te": 240, "O": 447}, "debye_temperature_of_the_mean_frequency_K": 728, "widest_gap_cm-1": 24, "branch_groups": [{"branches": 30, "range_cm-1": [0, 375], "kinetic_energy_percent": {"O": 48, "Ca": 20, "Te": 16, "Fe": 16}}, {"branches": 20, "range_cm-1": [382, 677], "kinetic_energy_percent": {"O": 89}}, {"branches": 4, "range_cm-1": [701, 735], "kinetic_energy_percent": {"O": 92}}], "zero_point_energy_meV_per_atom": 70.6, "vibrational_free_energy_meV_per_atom": {"50 K": 70, "100 K": 69, "200 K": 61, "298 K": 46, "600 K": -35, "1000 K": -198}, "vibrational_entropy_J_per_K_mol_atoms": {"50 K": 1.0, "100 K": 4.1, "200 K": 11.4, "298 K": 18.0, "600 K": 32.7, "1000 K": 44.8}, "isochoric_heat_capacity_J_per_K_mol_atoms": {"50 K": 2.4, "100 K": 7.0, "200 K": 14.3, "298 K": 18.5, "600 K": 22.9, "1000 K": 24.2}, "isochoric_specific_heat_at_298_K_J_per_g_K": 0.522, "mean_on_site_force_constant_N_per_m": {"Ca": 99, "Fe": 383, "Te": 694, "O": 221}, "rms_displacement_along_one_axis_at_298_K_Å": {"Ca": 0.088, "Fe": 0.072, "Te": 0.068, "O": 0.088}, "rms_displacement_along_one_axis_at_0_K_Å": {"Ca": 0.049, "Fe": 0.038, "Te": 0.031, "O": 0.056}, "rms_displacement_by_axis_at_298_K_Å": {"Ca": {"c": 0.079, "perpendicular to c": 0.092}, "Fe": {"c": 0.085, "perpendicular to c": 0.065}, "Te": {"c": 0.078, "perpendicular to c": 0.061}, "O": {"c": 0.092, "perpendicular to c": 0.085}}}, "ground_state": {"method": "r²SCAN+U", "program": "dft", "energy_above_hull_meV_per_atom": 34, "magnetic_order": "ferromagnetic", "kind_of_order_is_decided_in_this_method": false}, "notes_on_the_results": {"notes": ["Force constants that were fitted to randomly displaced supercells do give a clearly imaginary mode, which these waves may have missed.", "The zone's boundary is listed only where a wave doubles the cell. The softest mode there has 49% of its kinetic energy on Te, 20% on Ca, 19% on O and 12% on Fe. Ca moves furthest.", "The forces are those of its calculated ferromagnetic order at 0 K.", "The remaining notes are on the crystal's structure and ground state.", "The magnetic order is undecided, since the lowest states are too close to rank with confidence.", "The gap depends on the order: in r²SCAN+U and on the same k-points, another state, with opposed spins and no net moment, has a gap that is 0.14 eV wider.", "A distortion to a lower symmetry strains the crystal by up to 2.5% and shifts atoms by up to 0.07 Å, which is averaged out in the structure that is given."]}, "run_times": {"this_property": ["r²SCAN+U single point, 134 runs (spin-polarised): from 23 s (18 atoms, 240 k-points) to 5.1 min (36 atoms, 120 k-points) on 16 vCPUs, summing to 3.9 h.", "PBEsol+U single point, 12 runs (18 atoms, spin-polarised): from 7 s (24 k-points, light settings) to 27 s (42 k-points) on 4 vCPUs, summing to 3.3 min.", "PBEsol+U single point, 2 runs (18 atoms, 192 k-points, spin-polarised): 19 to 20 s each on 16 vCPUs.", "PBEsol+U search for the lowest filling of the orbitals, 2 runs (18 atoms, 12 k-points, spin-polarised, light settings): 5 to 23 s each on 4 vCPUs.", "PBEsol+U relaxation (18 atoms, 108 k-points, spin-polarised, 9 steps): 28 s on 16 vCPUs (Intel Xeon).", "PBEsol+U single point with band energies, 2 runs (18 atoms, 192 k-points, spin-polarised): 20 s (bands at 10 k-points) and 42 s (bands at 150 k-points) on 16 vCPUs (Intel Xeon).", "PBEsol+U DFPT permittivity and Born charges with their ground state (18 atoms, 192 k-points, further k-points of its own for the field's response, spin-polarised): 89 s on 16 vCPUs (AMD EPYC).", "phonopy, phonon spectrum and thermal properties from given force constants (18 atoms): 7 s on 4 vCPUs (AMD EPYC).", "phonopy, phonon density of states from given force constants (18 atoms): 4 s on 4 vCPUs (AMD EPYC).", "phonopy, phonon dispersion from given force constants (18 atoms): 2 s on 4 vCPUs (AMD EPYC).", "Together these used 63 vCPU-hours."]}}